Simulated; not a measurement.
{"formula": "BaZrPt", "space_group": "P4/nmm", "property": "Bader charges", "method": {"name": "r²SCAN, with Bader's analysis of the density", "program": "our DFT code", "known_error": "In our tests on over 100 crystals, our DFT code's and VASP's mean charges of an element differed by 0.01 e in the median, and by about 0.3 e at most, in perchlorates, where our DFT code's match a calculation with all the electrons."}, "notes": ["A Bader charge is not an oxidation state: in a salt it's usually smaller, and in an alloy it also counts how the atoms share the space.", "Our own script averages the atoms' charges, and gives any maximum of the density on a bond between two like atoms of a non-metal or metalloid to those atoms.", "Electrons between the atoms, as in an electride, count as an atom's unless the density has a maximum there.", "The values leave out spin–orbit coupling."], "values": {"mean_charges_e": {"Ba": 1.02, "Zr": 1.43, "Pt": -2.44}, "mean_basin_volumes_Å3": {"Ba": 31.3, "Zr": 17.0, "Pt": 38.2}}, "structure": {"origin_choice": 2, "cell": {"a": 4.822, "c": 7.442}, "sites": [["Ba", "2c", 0.25, 0.25, 0.3759], ["Zr", "2a", 0.75, 0.25, 0], ["Pt", "2c", 0.25, 0.25, 0.8356]], "relaxed_in": "r²SCAN", "starting_structure": "a calculated one from the Alexandria database"}, "ground_state": {"method": "r²SCAN", "program": "our DFT code", "energy_above_hull_meV_per_atom": 53, "magnetic_order": "none"}, "run_times": {"this_property": ["Our DFT code, r²SCAN single point with Bader charges (6 atoms, 500 k-points): 29 s on 4 vCPUs (Intel Xeon)."]}}